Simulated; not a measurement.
{"formula": "YTiO3", "space_group": "Pnma", "property": "magnetic ordering temperature, exchange couplings and magnons", "method": {"name": "r²SCAN+U (U = 1.4 eV on Ti) fit to collinear orders' energies, with a classical Monte Carlo", "program": "The DFT code and UppASD 6.0.2", "known_error": "On oxides and fluorides with a U it was mostly too low, and came within a quarter of the measured ordering temperature for 7 of 9 in our first test but only 1 of 11 in a second, where it gave 0.1 to 2 times the measured one, and it was far too high for a ferromagnetic iodide."}, "notes": ["The couplings are from the energies of collinear orders, with the relaxed crystal held. 20 runs were made, in cells of up to 40 atoms. The k-meshes have 18 to 36 points.", "The Curie–Weiss temperature is much rougher than an ordering temperature, and can have the wrong sign where couplings compete.", "A coupling's neighbours are the number of such pairs that an atom of its first site has, on average.", "With the same couplings, quantum spins S would have mean-field and Curie–Weiss temperatures (S + 1)/S times as large as these classical ones.", "With a U the couplings and magnons may still be too strong. Classical spins order too low, which can hide that in the temperature.", "The remaining notes are on the crystal's structure and ground state.", "r²SCAN+U can choose the wrong magnetic order, or give one to a crystal that really has none.", "A U can give moments to a compound with one d electron that really has none, as it does the metal SrVO₃, and VO₂, whose ions really pair."], "caution": "The crystal's structure or ground state is in some doubt; see the notes after the results.", "structure": {"cell": {"a": 5.725, "b": 7.613, "c": 5.332}, "sites": [["Y", "4c", 0.0749, 0.25, 0.4768], ["Ti", "4a", 0, 0, 0], ["O", "4c", 0.4553, 0.25, 0.625], ["O", "8d", 0.1894, 0.5585, 0.6903]], "relaxed_in": "r²SCAN+U (U = 1.4 eV on Ti)", "starting_structure": "a measured one from the Crystallography Open Database"}, "values": {"curie_temperature_K": 55, "mean_field_temperature_K": 76, "curie_weiss_temperature_K": 76, "model_keeps_the_order": true, "magnon_bandwidth_meV": 75, "spin_wave_stiffness_meV_Å2": 100, "exchange_stiffness_pJ_per_m": 0.69, "mean_spins_with_what_they_induce_μB": {"Ti": 1.0}, "chief_couplings": [{"pair": "Ti–Ti", "distance_Å": 3.81, "neighbours": 2, "J_meV": 2.07}, {"pair": "Ti–Ti", "distance_Å": 3.91, "neighbours": 4, "J_meV": 3.65}, {"pair": "Ti–Ti", "distance_Å": 5.46, "neighbours": 4, "J_meV": 0.15}, {"pair": "Ti–Ti", "distance_Å": 5.72, "neighbours": 2, "J_meV": 0.19}]}, "measured": ["The measured magnetic order is ferromagnetic, with smaller G-type and A-type antiferromagnetic components, at 10 K, by neutron diffraction, on a single crystal (Ulrich et al., arXiv:cond-mat/0209400, 2002).", "The measured Curie temperature is 26.8 K, by capacitive dilatometry, on a single crystal (Knafo et al., arXiv:0812.1533, 2008).", "A real order can be non-collinear, or repeat over a longer distance than any of the few arrangements that are calculated.", "Measured: Curie temperature 30 K (perovskite).", "Measured: Curie-Weiss temperature 33 K (magnetic susceptibility)."], "ground_state": {"method": "r²SCAN+U", "program": "dft", "energy_above_hull_meV_per_atom": 0, "magnetic_order": "ferromagnetic"}, "notes_on_the_results": {"notes": ["They are fitted to E = −Σ J e·e over pairs of unit vectors, so a positive J favours parallel spins. There are 7 couplings, out to 6.6 Å, which take in those of longer bonds. Of the couplings, 3 are too small to tell from none, and taken as none. The fit misses the energies by 0.17 meV per spin, where those energies span 19 meV per spin.", "All of one atom's couplings add up to: Ti +19.7 meV.", "In the model this order is stable against every small turn, so no spiral, canting or other order lies lower.", "The magnons are from linear spin-wave theory without anisotropy. Their stiffness is the geometric mean of three principal values that run from 69 to 140 meV Å².", "The remaining notes are on the crystal's structure and ground state.", "Learned potentials relaxed some other structures of this formula and put them higher, and DFT didn't calculate them, so one may still be lower."]}, "run_times": {"this_property": ["r²SCAN+U single point, 6 runs (spin-polarised): from 20 s (20 atoms, 36 k-points) to 64 s (40 atoms, 18 k-points) on 4 vCPUs (AMD EPYC), summing to 3.6 min.", "r²SCAN+U single point, 14 runs (40 atoms, spin-polarised): from 20 s (3×3×3 k-mesh) to 44 s (24 k-points) on 16 vCPUs, summing to 6.9 min.", "UppASD, classical Heisenberg Monte Carlo temperature scan with the model's ground state and spin waves (4 spins and 24 couplings per cell, supercells of some thousands of spins): 20 s on 16 vCPUs (AMD EPYC).", "Together these used 2.2 vCPU-hours."]}}